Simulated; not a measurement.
{"formula": "Ba2CaGa2", "space_group": "R-3m", "property": "orbital make-up of the electronic states", "method": {"name": "r²SCAN, with Löwdin's projections of the states", "program": "our DFT code", "known_error": "In our tests on 61 crystals, our DFT code and VASP agreed within 0.05 eV on a centre and 1 point on a share nine times in ten, but another choice of orbitals often changes a share by 10 to 60% of itself, and typically moves a centre by 0.1 eV, or by 0.3 for an early metal's d and 0.7 for a metal's p."}, "notes": ["Our DFT code projects the states on free atoms' orbitals, made orthogonal by Löwdin's method, and our own script averages over energy, so counts and shares are approximate.", "A shell's centre is the mean energy of the middle 80% of its filled states, over all its element's atoms, and its marks are the means around their 10% and 90% points. Its count includes its share of the bonds, so a formally empty shell has one too.", "Energies are from the Fermi level, and states are counted down to −17 eV. A shell may have gaps between its marks, so its centre is a mean and needn't be a level. Weight in a distant band can pull a mark far out, and the centre too.", "Densities of states are of both spins, and are converged to about 5%, except beside narrow peaks and in dips. Those at the Fermi level are averaged over about 0.1 eV, so beside a steep edge they take in its tail.", "The rest of the states lies in shells that aren't named, such as most elements' outer s, or in no orbital, as between the atoms. Most metals' empty p shells aren't projected on, so their neighbours' counts and shares take in part of that weight.", "The empty d shells of Ba and Ca are projected on for the shares, and not for the counts.", "The d shells of Ba and Ca are wide enough to take in part of the neighbours' states, so their weight at the Fermi level can be too high.", "These states are calculated without spin–orbit coupling, which would split Ba 5p."], "structure": {"cell": {"a": 5.769, "c": 17.786}, "sites": [["Ba", "6c", 0, 0, 0.2317], ["Ca", "3a", 0, 0, 0], ["Ga", "6c", 0, 0, 0.4295]], "relaxed_in": "r²SCAN", "starting_structure": "a calculated one from the Alexandria database"}, "values": {"filled_shells": {"Ba 5p": {"electrons_per_atom": 6.0, "centre_eV": -13.7, "lower_mark_eV": -14.0, "upper_mark_eV": -13.5}, "Ga 4s": {"electrons_per_atom": 1.5, "centre_eV": -5.37, "lower_mark_eV": -6.7, "upper_mark_eV": -3.3}, "Ga 4p": {"electrons_per_atom": 3.0, "centre_eV": -1.0, "lower_mark_eV": -4.9, "upper_mark_eV": -0.2}}, "states_at_the_fermi_level_per_eV_per_atom": 0.46, "mean_states_per_eV_per_atom_in_ranges_from_the_fermi_level": {"−1.5 to 0 eV": 0.89, "−0.3 to 0 eV": 1.14, "0 to 0.3 eV": 0.35, "0 to 1.5 eV": 0.46}, "shares_at_the_fermi_level_percent": {"Ba 5d": 47, "Ga 4p": 36, "Ca 3d": 10, "Ga 4s": 1, "the rest": 6}, "states_at_the_fermi_level_per_eV_per_atom_of_its_element": {"Ba 5d": 0.54, "Ca 3d": 0.24, "Ga 4s": 0.012, "Ga 4p": 0.41}}, "ground_state": {"method": "r²SCAN", "program": "our DFT code", "energy_above_hull_meV_per_atom": 49, "magnetic_order": "none"}, "notes_on_the_results": {"notes": ["Within 1.5 eV of the Fermi level the density of states, per eV and atom and averaged over about 0.1 eV, is highest (1.65) at −0.30 eV. It stays above half of that from −0.88 to −0.12 eV. Within 1.5 eV of the Fermi level it is lowest (0.24) at −1.20 eV."]}, "run_times": {"this_property": ["Our DFT code, r²SCAN single point with density of states, 2 runs (5 atoms, 8×8×8 k-mesh, 14×14×14 k-mesh for the density of states): 13 to 15 s each on 16 vCPUs (AMD EPYC).", "Of these, the runs added for the analysis of the shells (methods run: r²SCAN) used 3.5 vCPU-minutes.", "Of these, the runs added for the analysis of the Fermi level (methods run: r²SCAN) used 4.0 vCPU-minutes.", "A calculation may also rest on runs that weren't added for it."]}}